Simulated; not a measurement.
{"formula": "Rb2NiVS4", "space_group": "Fddd", "property": "effective masses", "method": {"name": "r²SCAN+rVV10 without spin–orbit coupling or phonons, as the bare bands' conductivity masses, averaged over each edge's carriers at 300 K", "program": "The DFT code and BoltzTraP2 26.3.1"}, "notes": ["A carrier's mass is the harmonic mean over directions.", "The distance to the next band is the least at one k-point, among the states within 0.1 eV of the edge.", "The moments are held in their order, which a real crystal may have lost at 300 K. Another order, even of nearly the same energy, can halve or double a heavy mass.", "Values are capped at 50 mₑ. A heavier mass is only rough, and the interpolation's noise can make it far too light.", "Coordinates of k are in the reciprocal axes of the conventional cell.", "The remaining notes are on the crystal's structure and ground state.", "r²SCAN's large moments can open a gap in a chalcogenide or pnictide of Fe, Co or Ni that is really a metal, as FeSe is, though a real gap may also be over twice as wide.", "r²SCAN+rVV10 can choose the wrong magnetic order, or give one to a crystal that really has none."], "caution": "Some of these results are doubtful; see the notes after them.", "structure": {"origin_choice": 2, "cell": {"a": 5.36, "b": 13.279, "c": 22.977}, "sites": [["Rb", "16g", 0.125, 0.125, 0.3014], ["Ni", "8a", 0.125, 0.125, 0.125], ["V", "8b", 0.125, 0.125, 0.625], ["S", "32h", 0.1171, 0.2791, 0.8231]], "relaxed_in": "r²SCAN+rVV10", "starting_structure": "a calculated one from the Alexandria database"}, "values": {"electron_mass_mₑ": 8.6, "electron_masses_by_direction_mₑ": {"along a": 3.8, "along b": 12, "along c": "over 50"}, "electron_density_of_states_mass_mₑ": 6.6, "effective_density_of_conduction_states_at_300_K_per_cm3": 4.2e+20, "conduction_bottom_at": "zone-boundary point k = (0, 0, 1)", "distance_to_the_next_conduction_band_of_its_spin_eV": 0.59, "hole_mass_mₑ": 5.4, "hole_masses_by_direction_mₑ": {"along a": 2.0, "along b": 16, "along c": "over 50"}, "hole_density_of_states_mass_mₑ": 8.7, "effective_density_of_valence_states_at_300_K_per_cm3": 6.5e+20, "valence_top_at": "zone-boundary point k = (0.5, 0.5, 0.5)", "distance_to_the_next_valence_band_of_its_spin_eV": 0.16}, "ground_state": {"method": "r²SCAN+rVV10", "program": "dft", "energy_above_hull_meV_per_atom": 0, "magnetic_order": "antiferromagnetic"}, "notes_on_the_results": {"notes": ["Electrons, whose edge lies at the zone-boundary point k = (0, 0, 1): 3.82 mₑ along a, 11.9 along b and 220 along c, with a harmonic mean of 8.56. Their density-of-states mass, with all bands and valleys, is 6.55 mₑ. At the edge's own wavevector, the next band of its spin lies 0.64 eV higher. Among the states within 0.1 eV of the edge, that vertical distance falls to about 0.59 eV.", "Holes, whose edge lies at the zone-boundary point k = (0.5, 0.5, 0.5): 2.04 mₑ along a, 16.3 along b and 2000 along c, with a harmonic mean of 5.43. Their density-of-states mass, with all bands and valleys, is 8.71 mₑ. At the edge's own wavevector, the next band of its spin lies 0.23 eV lower. Among the states within 0.1 eV of the edge, that vertical distance falls to about 0.16 eV.", "HSE06 puts the conduction bottom at Γ, so the electrons' masses may differ from these.", "The gap of these bands, 0.38 eV, is well under HSE06's, 1.90, but HSE06 can overstate the gaps of such compounds, so either may be the nearer.", "The real crystal may be a metal, without these band edges."], "on_the_method": {"known_error": "We have no test on magnets or on bands as narrow as its electrons' and holes', whose masses depend strongly on the functional, and whose real carriers often hop as small polarons."}}, "run_times": {"this_property": ["r²SCAN+rVV10 single point with band energies, 5 runs (16 atoms, 160 k-points, spin-polarised): from 20 s (bands at 1 k-point) to 87 s (bands at 320 k-points) on 16 vCPUs (AMD EPYC), summing to 5.2 min.", "BoltzTraP2, band interpolation and Boltzmann transport (16 atoms, 8 bands, 200 irreducible k-points): 3 s on 4 vCPUs (AMD EPYC).", "Together these used 84 vCPU-minutes."]}}